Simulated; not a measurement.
{"formula": "C7H2N4O4", "space_group": "P2_1/c", "property": "spin–orbit splittings at the band edges", "method": {"name": "r²SCAN with spin–orbit coupling", "program": "dft", "known_error": "In our tests on 11 semiconductors with no atom heavier than tellurium, r²SCAN's split-off energies were typically 5% under the measured ones (in Carrier and Wei, arXiv:cond-mat/0403409), while its gaps are usually too narrow, and its spin splittings have had only one test against measurement (Sakano et al., arXiv:1205.3005)."}, "notes": ["The bands, and so the gap, were made self-consistent with spin–orbit coupling, with no atom moved.", "The crystal has an inversion, which with time reversal keeps every level twofold, so no band's spins are split.", "Coordinates of k are in the reciprocal axes of the conventional cell."], "caution": "The crystal's structure or ground state is in some doubt; see the notes after the results.", "values": {"r²SCAN_gap_without_the_coupling_eV": 1.56, "r²SCAN_gap_with_the_coupling_eV": 1.56, "valence_top_at": "near k = (0, 0.33, 0)", "conduction_bottom_at": "Γ", "valence_spin_splitting_meV": 0, "valence_spin_splitting_coefficient_α_eV_Å": 0, "conduction_spin_splitting_meV": 0, "conduction_spin_splitting_coefficient_α_eV_Å": 0}, "structure": {"cell": {"a": 9.775, "b": 8.107, "c": 10.498, "beta": 113.23}, "sites": [["C", "4e", 0.1135, 0.139, 0.4274], ["C", "4e", 0.1722, 0.6257, 0.8501], ["C", "4e", 0.1818, 0.0498, 0.3515], ["C", "4e", 0.2344, 0.7187, 0.7784], ["C", "4e", 0.2506, 0.1335, 0.2783], ["C", "4e", 0.3082, 0.6401, 0.7021], ["C", "4e", 0.311, 0.0351, 0.2045], ["H", "4e", 0.1137, 0.6863, 0.9058], ["H", "4e", 0.2568, 0.2668, 0.2762], ["O", "4e", 0.149, 0.5397, 0.3365], ["O", "4e", 0.2888, 0.5271, 0.2192], ["O", "4e", 0.4106, 0.2141, 0.0855], ["O", "4e", 0.4227, 0.567, 0.5746], ["N", "4e", 0.0532, 0.2086, 0.4864], ["N", "4e", 0.2229, 0.6044, 0.2786], ["N", "4e", 0.3756, 0.7003, 0.6253], ["N", "4e", 0.3808, 0.0832, 0.123]], "relaxed_in": "r²SCAN+rVV10", "starting_structure": "a measured one from the Crystallography Open Database"}, "ground_state": {"method": "r²SCAN+rVV10", "program": "dft", "energy_above_hull_meV_per_atom": 708, "magnetic_order": "none"}, "notes_on_the_results": {"notes": ["Without the coupling, neither edge is a threefold level that lies clear of the other bands, so no split-off energy is given.", "The remaining notes are on the crystal's structure and ground state.", "Its volume ends 6% smaller than in the measured structure from which it began. The calculation leaves out thermal and zero-point expansion.", "In our tests on crystals of molecules, so narrow a gap in r²SCAN+rVV10 was typically 25 to 40% narrower than HSE06's, which may itself be too narrow."]}, "run_times": {"this_property": ["r²SCAN single point, 2 runs (68 atoms): 12 s (60 k-points) and 13 s (18 k-points) on 16 vCPUs.", "r²SCAN single point with band energies, 3 runs (68 atoms, 18 k-points): from 11 s (bands at 15 k-points) to 33 s (bands at 60 k-points) on 16 vCPUs, summing to 66 s.", "r²SCAN+SOC single point with band energies (68 atoms, 18 k-points, with a search for the band edges over many further k-points): 88 s on 16 vCPUs (Intel Xeon).", "Together these used 48 vCPU-minutes."]}}